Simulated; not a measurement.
{"formula": "PbPa2Se6", "space_group": "P-31m", "property": "Bader charges", "method": {"name": "r²SCAN+rVV10, with Bader's analysis of the density", "program": "our DFT code", "known_error": "In our tests on over 100 crystals, our DFT code's and VASP's mean charges of an element differed by 0.01 e in the median, and by about 0.3 e at most, in perchlorates, where our DFT code's match a calculation with all the electrons."}, "notes": ["A Bader charge is not an oxidation state: in a salt it's usually smaller, and in an alloy it also counts how the atoms share the space.", "Our own script averages the atoms' charges, and gives any maximum of the density on a bond between two like atoms of a non-metal or metalloid to those atoms.", "The values leave out spin–orbit coupling.", "The remaining notes are on the crystal's structure and ground state.", "Few compounds of Pa have been made, so a missing competing phase is likelier than usual.", "Without spin–orbit coupling, the gap in r²SCAN+rVV10 of a compound of Pb, Bi or Po can be far wider than the real one, as it is in PbTe and Bi₂Te₃.", "With spin–orbit coupling a gap in r²SCAN+rVV10 is usually too narrow, so it needn't be nearer the real one than the gap without."], "structure": {"cell": {"a": 7.194, "c": 6.253}, "sites": [["Pb", "1a", 0, 0, 0], ["Pa", "2d", "1/3", "2/3", 0.5], ["Se", "6k", 0.3622, 0, 0.2548]], "relaxed_in": "r²SCAN+rVV10", "starting_structure": "a calculated one from the Alexandria database"}, "values": {"mean_charges_e": {"Pb": 1.08, "Pa": 2.17, "Se": -0.9}, "mean_basin_volumes_Å3": {"Pb": 26.7, "Pa": 20.1, "Se": 35.5}}, "ground_state": {"method": "r²SCAN+rVV10", "program": "our DFT code", "energy_above_hull_meV_per_atom": 43, "magnetic_order": "none"}, "run_times": {"this_property": ["Our DFT code, r²SCAN+rVV10 single point with Bader charges (9 atoms, 150 k-points): 71 s on 4 vCPUs (Intel Xeon)."]}}